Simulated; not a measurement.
{"formula": "KTl2Np3O12", "space_group": "R-3m", "property": "relaxed structure and formation energy", "method": {"name": "r²SCAN", "program": "dft", "known_error": "On compounds of Pa to Cm in our tests, with or without rVV10, it missed over 50 measured formation enthalpies by 0.07 to 0.08 eV per atom and 147 volumes by 2.2% on average."}, "notes": ["A learned potential took the relaxation's first steps, and DFT finished it. No distortion of lower symmetry was looked for, except any that an order of spins or orbitals brings, so the crystal may be unstable against one.", "The values with spin–orbit coupling rest on a further run, with no atom moved. All the others leave it out. With Pa to Cm we haven't tested the coupling's effect on the formation energy against measurement, and it can differ much between functionals and between programs.", "The hull is built from a list of measured and predicted phases of these elements, in the same method. Most of those were relaxed by a learned potential and then loosely by DFT, which in a few left the potential's cell as it was.", "In our tests the cohesive energies of Th to Cm missed by up to 1 eV per atom.", "Without spin–orbit coupling, which lowers free atoms of Tl, Pb, Bi and Po, the cohesive energy is too high.", "A label such as O1 counts that element's sites, in the structure's order.", "The formation energy is relative to bcc K, hcp Tl, α-Np and O₂ molecules.", "Our list of phases has no other structure of this formula, so none was compared.", "Neptunium has no stable isotope, so this crystal is radioactive.", "Its two gaps alone don't show whether spin–orbit coupling has inverted the bands.", "Where empty 5f levels set the gap, that in r²SCAN can be far narrower than a hybrid functional's, and we haven't tested it against measurement.", "With spin–orbit coupling a gap in r²SCAN is usually too narrow, unless the bands are inverted, so it needn't be nearer the real one than the gap without."], "structure": {"cell": {"a": 7.982, "c": 17.024}, "sites": [["K", "3a", 0, 0, 0], ["Tl", "6c", 0, 0, 0.3899], ["Np", "9d", 0.5, 0, 0.5], ["O", "18h", 0.1263, 0.8737, 0.144], ["O", "18h", 0.1359, 0.8641, 0.7296]], "relaxed_in": "r²SCAN", "before_relaxation": {"source": "a calculated one from the Alexandria database", "space_group": "R-3m", "cell": {"a": 8.055, "c": 17.774}, "sites": [["K", "3a", 0, 0, 0], ["Tl", "6c", 0, 0, 0.38], ["Np", "9d", 0.5, 0, 0.5], ["O", "18h", 0.1252, 0.8748, 0.1477], ["O", "18h", 0.1394, 0.8606, 0.7312]]}}, "values": {"formation_energy_eV_per_atom": -2.346, "energy_above_hull_meV_per_atom": 71, "cohesive_energy_eV_per_atom": 5.25, "band_gap_eV": 0.87, "gap_is_direct": false, "least_direct_gap_eV": 0.89, "density_g_per_cm3": 7.16, "volume_Å3_per_atom": 17.4, "magnetic_order": "none", "formation_energy_with_spin_orbit_eV_per_atom": -2.378, "band_gap_with_spin_orbit_eV": 0.55, "least_direct_gap_with_spin_orbit_eV": 0.55, "dimensions_of_bonding": 3, "is_polar": false, "nearest_neighbours_Å": {"Np–O": 1.82, "Tl–O": 2.77, "K–O": 2.93}, "neighbours": {"K": "12 O (6 at 2.93 and 6 at 3.01 Å) [distorted KO₁₂ icosahedron]", "Tl": "6 O (3 at 2.77 and 3 at 3.23 Å) [3 more O at 3.65 Å]", "Np": "6 O (2 at 1.82 and 4 at 2.12 Å, the nearest two 180° apart) [NpO₆ octahedron, uneven bonds]", "O1": "2 Np at 2.12 Å (141° apart), 1 K at 3.01 Å and 1 Tl at 3.23 Å", "O2": "1 Np at 1.82 Å, 1 Tl at 2.77 Å and 1 K at 2.93 Å"}, "shortest_distances_of_other_pairs_Å": {"K–Np": 3.66, "Tl–Tl": 3.75, "Np–Np": 3.99}, "lowest_mixture_of_other_formulas": [{"formula": "NpO3", "space_group": "I4/mcm", "share_of_atoms": 0.333, "formation_energy_eV_per_atom": -2.971, "structure_is_by_analogy": true}, {"formula": "K2Np2O7", "space_group": "Imma", "share_of_atoms": 0.306, "formation_energy_eV_per_atom": -2.895, "structure_is_from": "Alexandria"}, {"formula": "Tl2O3", "space_group": "Ia-3", "share_of_atoms": 0.208, "formation_energy_eV_per_atom": -0.783, "structure_is_from": "the Materials Project"}, {"formula": "Tl2Np2O7", "space_group": "Imma", "share_of_atoms": 0.153, "formation_energy_eV_per_atom": -2.484, "structure_is_by_analogy": true}], "energy_above_that_mixture_meV_per_atom": 71}, "notes_on_the_results": {"notes": ["Through its 6 O, Tl shares corners with 9 Np. Through its 6 O, Np shares corners with 6 Tl and 4 Np (Np–O–Np 141°). That count leaves out K.", "No moments survive from a start with parallel spins.", "The band gap is indirect, from Γ to the zone-boundary point k = (0, 0, 1.5). The least direct gap lies at Γ. Here k is in the reciprocal axes of the conventional cell."]}, "run_times": {"relaxation_and_ground_state": ["The learned potential PET-OMat, first guess at the structure, which DFT may not use (18 atoms): 10 s on 4 vCPUs (AMD EPYC).", "r²SCAN single point, 3 runs (18 atoms): from 22 s (3×3×3 k-mesh, spin-polarised) to 56 s (6×6×6 k-mesh) on 4 vCPUs, summing to 1.8 min.", "r²SCAN single point (18 atoms, 3×3×3 k-mesh, spin-polarised): 32 s on 16 vCPUs (Intel Xeon).", "r²SCAN relaxation, 2 runs (18 atoms): 23 s (5×5×5 k-mesh, 2 steps) and 1.9 min (4×4×4 k-mesh, 15 steps) on 16 vCPUs (Intel Xeon).", "r²SCAN single point with band energies (18 atoms, 80 k-points, bands at 69 k-points): 18 s on 16 vCPUs (Intel Xeon).", "r²SCAN single point with band energies (18 atoms, 80 k-points, bands at 19 k-points): 53 s on 4 vCPUs (Intel Xeon).", "r²SCAN+SOC single point with band energies, 2 runs (18 atoms, 50 k-points): 63 s (bands at 10 k-points) and 5.0 min (with a search for the band edges over many further k-points) on 16 vCPUs (Intel Xeon).", "Together these used 2.6 vCPU-hours."]}}